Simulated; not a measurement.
{"formula": "RbAuUSe3", "space_group": "Cmcm", "property": "lattice thermal conductivity", "of": {"temperature_K": 300}, "method": {"name": "the phonons' Boltzmann equation with three-phonon, four-phonon and isotope scattering but none by spins, and wave-like tunnelling between branches, on forces from r²SCAN+rVV10", "program": "The DFT code, phono3py 4.13 and FourPhonon 1.3, with our own scripts for the force constants", "known_error": "Our test against measurement left out runs that failed such a check."}, "notes": ["The crystal is taken as perfectly ordered, and any mixing of its elements on one kind of site, as in a solid solution, would usually lower the conductivity, and greatly if their masses differ widely.", "The forces are those of the ferromagnetic state that was calculated, at 0 K. Heat that the spins carry is left out, and so is their scattering of phonons. That scattering would lower the lattice's part, above all where the spins are disordered. In our test at 300 K, MnF₂, MnO and MnTe, and NiO and Fe₂O₃ with a U, came out at 0.7 to 1.4 times their measured conductivities, but Cr₂O₃ at 3.4 times.", "An element's sites are numbered in the order in which the structure lists them.", "Wavevectors q are in the reciprocal axes of the conventional cell.", "The vibrations are calculated without spin–orbit coupling, which can shift them with such heavy atoms.", "The remaining notes are on the crystal's structure and ground state.", "A partly filled 5f shell has several states in r²SCAN, and a calculation can end in one that is up to 0.1 eV per atom above the lowest, with another gap and another ranking of the magnetic orders.", "The ground state's moments on uranium are the spins alone, without the orbital moments that spin–orbit coupling brings. The real moments on uranium, and their order, may be quite different, or they may vanish.", "r²SCAN puts the filled 5f levels of uranium too high and the empty ones too low, so the real gap may be much wider than r²SCAN's.", "The ground state leaves out spin–orbit coupling, which may narrow its gap.", "r²SCAN+rVV10 can choose the wrong magnetic order, or give one to a crystal that really has none."], "caution": "Some of these results are doubtful; see the notes after them.", "structure": {"cell": {"a": 4.171, "b": 15.013, "c": 10.738}, "sites": [["Rb", "4c", 0, 0.2517, 0.25], ["Au", "4c", 0, 0.5442, 0.25], ["U", "4a", 0, 0, 0], ["Se", "4c", 0, 0.9336, 0.25], ["Se", "8f", 0, 0.3707, 0.5438]], "relaxed_in": "r²SCAN+rVV10", "starting_structure": "a calculated one from the Materials Project"}, "values": {"conductivity_W_per_m_K": null}, "ground_state": {"method": "r²SCAN+rVV10", "program": "dft", "energy_above_hull_meV_per_atom": 0, "magnetic_order": "ferromagnetic", "kind_of_order_is_decided_in_this_method": false}, "notes_on_the_results": {"notes": ["Those differ slightly, which adds to the error of any difference between the runs, and can by itself fail a check.", "The conductivity isn't settled, since the fitted force constants miss the harmonic forces by 5.6%, where the limit is 5%. That is a failure of the fit, which in a magnet or a metal can come of the electrons changing their state as the atoms move.", "The solution itself came to 0.70 W/(m K), as a mean over directions. That and the figures below may be far off, and count as no values. The force constants were fitted to the forces in 114 randomly displaced supercells, with Born charges found by perturbation theory with PBEsol+U, on the crystal as relaxed in that, with a U of 4 eV on uranium.", "By direction, the solution came to 0.85 W/(m K) along a, 0.44 along b and 0.81 along c.", "The heat capacity is 1.44 MJ/(m³ K). In displacements as large as classical thermal motion's, the cubic forces are 25% of the harmonic ones. The strongest bonds set that figure, which says little of a loosely held atom. Over all the modes, most of which carry little heat, the phonons' widths are on average 5.3% of their frequencies. Four-phonon collisions make 17% of the scattering of those that carry the heat.", "Half of the heat is carried by phonons below 25 cm⁻¹, and nine tenths below 107, in a spectrum that reaches 195. Half is carried by free paths of over 9.3 nm, in modes that hold 1.0% of the heat capacity. Half is carried by phonons that are faster than 1.4 km/s, and half by those that live longer than 7.0 ps. These medians follow whichever modes still carry the heat, so more scattering can raise them.", "By frequency, in steps of 20 cm⁻¹ from zero, the shares of the heat are 36, 26, 14, 8, 4, 6 and 3%, with 3% above 140. By branch, counted from the lowest at each wavevector, the first 6 carry 20, 20, 19, 2, 4 and 3%, and the other 30 together 32%.", "These are the 8 modes with the largest shares of the heat on this mesh of 750 wavevectors, each with its number of equivalent wavevectors, its frequency, speed and lifetime, and their joint share: branch 3 at q = (0, 1/5, 0), ×2, 10 cm⁻¹, 2.3 km/s, 120 ps, 4.7%; branch 3 at q = (0, 0, 1/5), ×2, 21 cm⁻¹, 3.0 km/s, 32 ps, 3.7%; branch 2 at q = (0, 0, 1/5), ×2, 10 cm⁻¹, 1.6 km/s, 81 ps, 2.5%; branch 2 at q = (1/15, 0, 0), ×2, 9 cm⁻¹, 1.7 km/s, 85 ps, 2.4%; branch 3 at q = (0, 1/5, 1/5), ×4, 22 cm⁻¹, 2.8 km/s, 15 ps, 2.4%; branch 1 at q = (1/15, 1/5, 0), ×4, 10 cm⁻¹, 1.4 km/s, 63 ps, 1.9%; branch 1 at q = (0, 1/5, 1/5), ×4, 11 cm⁻¹, 1.5 km/s, 42 ps, 1.8%; branch 2 at q = (1/15, 1/5, 0), ×4, 11 cm⁻¹, 1.6 km/s, 43 ps, 1.8%. The modes nearest Γ also stand for the longer waves that the mesh misses, so their shares, and those of the lowest frequencies, depend on the mesh. The four-phonon rates are sampled at random, so the lifetime and share of a mode that is scattered mostly that way can be far off.", "It would be 23% higher without four-phonon scattering, the same with one isotope of each element, and 1% lower by relaxation times, which treat every collision as resisting the flow. Tunnelling between modes gives 16% of it, or 0.11 W/(m K), which is left out of the shares of the heat above. Our own correction for the longest sound waves, which phono3py's mesh samples poorly, gives 11% of the conductivity. In grains of 100 nm, whose walls scatter every phonon, it is 0.57 W/(m K), or 81% as much. That includes 0.11 W/(m K) of tunnelling, which was calculated again with the walls' scattering added to the modes' widths. Of the heat in those grains, tunnelling aside, half is carried below 36 cm⁻¹ and nine tenths below 114, and the lowest three branches carry 49%. With tunnelling, the conductivity within such a grain is 0.74 W/(m K) along a, 0.30 along b and 0.68 along c. Tunnelling isn't calculated again for the mean values without four-phonon scattering and with one isotope of each element, but is held at 0.11 W/(m K).", "By the fitted force constants, the lowest optical mode at Γ is 28 cm⁻¹, moving the atoms mostly along a, with 90% of its kinetic energy on Au; and the lowest mode of the waves that double the cell, at q = (0, 0, 1/2), is 20 cm⁻¹, moving the atoms mostly along b, with 34% of its kinetic energy on Au, 31% on Se (20% on Se2 and 11% on Se1) and 26% on U. Under 40 cm⁻¹ the fit can be off by tens of cm⁻¹, and can hide a weak instability. A mode can be low because its atoms are heavy, so these shares needn't show which atom is held most loosely.", "At 300 K its phonons are strongly damped. Heat then also shifts their frequencies, which is left out, and can change the value by a third or more.", "Its stability wasn't tested further by a spectrum from frozen waves.", "The remaining notes are on the crystal's structure and ground state.", "The magnetic order is undecided, since the lowest states are too close to rank with confidence.", "The magnetic order is in doubt, since the runs that ranked the orders may have filled the orbitals differently."]}, "run_times": {"this_property": ["Drawing of randomly displaced supercells: 1 s on 4 vCPUs (AMD EPYC).", "r²SCAN+rVV10 single point, 120 runs (spin-polarised): from 2.8 min (36 atoms, 24 k-points) to 29 min (60 atoms, 40 k-points) on 16 vCPUs, summing to 17 h.", "r²SCAN+rVV10 single point, with its SCF unconverged, 2 runs (60 atoms, spin-polarised): 84 min (24 k-points) and 85 min (18 k-points) on 16 vCPUs (AMD EPYC).", "r²SCAN+rVV10 single point, 2 runs (60 atoms, spin-polarised): 3.7 h (24 k-points) and 4.0 h (18 k-points) on 32 vCPUs (Intel Xeon).", "PBEsol+U single point, 6 runs (12 atoms, spin-polarised): from 15 s (20 k-points, light settings) to 2.8 min (160 k-points) on 4 vCPUs (AMD EPYC), summing to 8.4 min.", "PBEsol+U search for the lowest filling of the orbitals, 2 runs (12 atoms, 10 k-points, spin-polarised, light settings): 28 s to 2.5 min each on 4 vCPUs (AMD EPYC).", "PBEsol+U relaxation, 2 runs (12 atoms, spin-polarised): 60 s (81 k-points, 3 steps) and 2.2 min (48 k-points, 7 steps) on 16 vCPUs (AMD EPYC).", "PBEsol+U single point with band energies (12 atoms, 120 k-points, bands at 100 k-points, spin-polarised): 39 s on 16 vCPUs (AMD EPYC).", "PBEsol+U single point with band energies, 2 runs (12 atoms, 120 k-points, spin-polarised): 85 s (bands at 15 k-points) and 88 s (bands at 10 k-points) on 4 vCPUs (AMD EPYC).", "PBEsol+U DFPT permittivity and Born charges with their ground state (12 atoms, 80 k-points, 288-point k-mesh for the field's response in a reduced basis, spin-polarised): 7.2 min on 32 vCPUs (AMD EPYC).", "phono3py and FourPhonon, phonon Boltzmann transport with three-phonon scattering and randomly sampled four-phonon processes, after a fit of force constants to given forces (12 atoms, 750 three-phonon q-points): 3.5 min on 16 vCPUs (Intel Xeon).", "Together these used 573 vCPU-hours."]}}